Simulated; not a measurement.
{"formula": "Y3ScO6", "space_group": "Ia-3", "property": "lattice thermal conductivity", "of": {"temperature_K": 600}, "method": {"name": "the phonons' Boltzmann equation with three-phonon, four-phonon and isotope scattering, and wave-like tunnelling between branches, on forces from r²SCAN", "program": "The DFT code, phono3py 4.13 and FourPhonon 1.3, with our own scripts for the force constants", "known_error": "In our test of r²SCAN near 300 K on 7 crystals with such strongly damped phonons, it was typically a factor of 1.4 from the measured value, and mostly too low."}, "notes": ["The conductivity is the ordered model's. Scattering by disorder is left out, so the disordered alloy's may be several times lower, above all where it mixes unlike masses.", "The conductivity is a mean over directions, for the perfect lattice as it is at 0 K, whether or not that survives to this temperature.", "The force constants were fitted to the forces in 36 randomly displaced supercells, with Born charges found by perturbation theory with r²SCAN.", "The strongest bonds set the cubic forces' share, which says little of a loosely held atom.", "The carriers' medians are weighted by the heat that each mode carries, and that of the free path needn't be the product of the other two. These medians follow whichever modes still carry the heat, so more scattering can raise them.", "Branches are counted from the lowest at each wavevector.", "The phonons' mesh has 125 wavevectors, and a listed mode's share of the heat is that of all its equivalent wavevectors together. The modes nearest Γ also stand for the longer waves that the mesh misses, so their shares, and those of the lowest frequencies, depend on the mesh.", "Tunnelling between branches is in the conductivity, and is left out of the shares of the heat and of the medians. Tunnelling isn't calculated again for any figure in grains, with one isotope or without four-phonon scattering.", "The grains' walls are taken to scatter every phonon.", "Wavevectors q are in the reciprocal axes of the conventional cell.", "The remaining notes are on the crystal's structure and ground state.", "The gap in r²SCAN is typically 20 to 30% too narrow, by our tests."], "caution": "Some of these results are doubtful; see the notes after them.", "values": {"conductivity_W_per_m_K": 4.5, "isotopically_pure_conductivity_W_per_m_K": 4.5, "conductivity_in_100_nm_grains_W_per_m_K": 3.4, "lattice_thermal_diffusivity_mm2_per_s": 1.6, "isochoric_heat_capacity_MJ_per_m3_K": 2.76, "heat_carriers": {"median_free_path_nm": 31, "median_speed_km_per_s": 3.5, "median_lifetime_ps": 8.2, "percent_of_heat_capacity_that_carries_half_the_heat": 0.55}, "frequency_below_which_heat_is_carried_cm-1": {"50%": 64, "90%": 147}, "percent_of_heat_by_frequency_cm-1": {"0 to 50": 27, "50 to 75": 34, "75 to 100": 15, "100 to 125": 11, "125 to 150": 4, "150 to 175": 3, "175 to 200": 1, "200 to 225": 1, "over 225": 4}, "percent_of_heat_by_branch": {"1": 30, "2": 24, "3": 21, "4": 4, "5": 4, "6": 1, "7 to 120": 17}, "modes_that_carry_the_most_heat": [{"branch": 3, "at": "q = (1/5, 1/5, 0)", "equivalent_wavevectors": 12, "frequency_cm-1": 64, "speed_km_per_s": 6.8, "lifetime_ps": 8.3, "percent_of_heat": 13.7}, {"branch": 1, "at": "q = (1/5, 1/5, 0)", "equivalent_wavevectors": 12, "frequency_cm-1": 32, "speed_km_per_s": 3.5, "lifetime_ps": 32, "percent_of_heat": 13.6}, {"branch": 2, "at": "q = (1/5, 1/5, 0)", "equivalent_wavevectors": 12, "frequency_cm-1": 36, "speed_km_per_s": 4.0, "lifetime_ps": 19, "percent_of_heat": 10.5}, {"branch": 1, "at": "q = (2/5, 1/5, 1/5)", "equivalent_wavevectors": 24, "frequency_cm-1": 57, "speed_km_per_s": 3.6, "lifetime_ps": 9.2, "percent_of_heat": 6.3}, {"branch": 2, "at": "q = (2/5, 1/5, 1/5)", "equivalent_wavevectors": 24, "frequency_cm-1": 58, "speed_km_per_s": 3.4, "lifetime_ps": 8.2, "percent_of_heat": 5.0}, {"branch": 3, "at": "q = (2/5, 0, 0)", "equivalent_wavevectors": 6, "frequency_cm-1": 88, "speed_km_per_s": 6.7, "lifetime_ps": 5.3, "percent_of_heat": 3.5}, {"branch": 5, "at": "q = (2/5, 1/5, 1/5)", "equivalent_wavevectors": 24, "frequency_cm-1": 108, "speed_km_per_s": 4.2, "lifetime_ps": 3.3, "percent_of_heat": 3.0}, {"branch": 1, "at": "q = (2/5, 0, 0)", "equivalent_wavevectors": 6, "frequency_cm-1": 50, "speed_km_per_s": 3.8, "lifetime_ps": 12, "percent_of_heat": 2.4}], "heat_capacity_weighted_anharmonic_linewidth_percent_of_frequency": 4.0, "cubic_forces_at_classical_thermal_displacements_percent_of_harmonic": 20, "four_phonon_percent_of_heat_carrying_phonons_scattering": 4, "tunnelling_percent_of_conductivity": 20}, "structure": {"cell": {"a": 10.421}, "sites": [["Y", "24d", 0.2856, 0, 0.25], ["Sc", "8a", 0, 0, 0], ["O", "48e", 0.0921, 0.1357, 0.6277]], "relaxed_in": "r²SCAN", "starting_structure": "an ordered model of a disordered alloy, made by putting other elements into a structure from the Materials Project or the Crystallography Open Database and relaxing it with the learned potential PET-OMat"}, "ground_state": {"method": "r²SCAN", "program": "dft", "energy_above_hull_meV_per_atom": 29, "magnetic_order": "none"}, "notes_on_the_results": {"notes": ["The conductivity would be 4% higher without four-phonon scattering, and 1% higher in the relaxation-time approximation.", "Our own correction for the longest sound waves, which phono3py's mesh samples poorly, gives 16% of the conductivity.", "At 600 K its phonons are strongly damped. Heat then also shifts their frequencies, which is left out, and can change the value by a third or more.", "A separate calculation of its harmonic spectrum, by frozen waves, found no imaginary mode at its own wavevectors.", "The remaining notes are on the crystal's structure and ground state.", "The crystal lies 29 meV per atom above another structure of this formula, one built by analogy with a form of Ho₃ScO₆, in space group R-3."]}, "run_times": {"this_property": ["Drawing of randomly displaced supercells: 4 s on 4 vCPUs (AMD EPYC).", "r²SCAN single point, 40 runs: from 13 s (120 atoms, 2 k-points) to 59 s (200 atoms, 4 k-points) on 16 vCPUs (AMD EPYC), summing to 19 min.", "r²SCAN DFPT permittivity and Born charges with their ground state (40 atoms, 3×3×3 k-mesh, 3×3×3 k-mesh for the density and further k-points of its own for the field's response): 36 s on 16 vCPUs (AMD EPYC).", "phono3py and FourPhonon, phonon Boltzmann transport with three-phonon scattering and randomly sampled four-phonon processes, after a fit of force constants to given forces (40 atoms, 125 three-phonon q-points): 3.0 min on 16 vCPUs (Intel Xeon).", "Together these used 6.1 vCPU-hours."]}}